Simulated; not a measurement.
{"formula": "Co2NbAl", "space_group": "Fm-3m", "property": "surface energy and work function", "of": {"face": "(1 0 0)", "terminations": ["2 Co, with NbAl at 1.48 Å beneath it as cut", "NbAl, with 2 Co at 1.48 Å beneath it as cut"]}, "method": {"name": "r²SCAN on a slab", "program": "dft", "known_error": "In our r²SCAN tests on four faces of Fe and Ni, work functions were 0.25 to 1.0 eV too low, and Fe's mean surface energy matched measurement; other magnets' are untested."}, "notes": ["The slab was started in the crystal's magnetic order, and no other was tried at the face.", "The surface stress is rough: in our test on one face of a metal, it went from 0.8 to 1.9 N/m with the mesh and the thickness.", "The moments are sizes, for each element's outermost atoms, however deep those lie. Each is within a sphere whose radius is about 0.4 of its atom's shortest bond, so a change in that bond at the face changes the value by that alone.", "The cut breaks 22.7 Co–Al (2.57 Å), 22.7 Co–Nb (2.57 Å), 11.4 Co–Co (2.97 Å) and 11.4 Nb–Al (2.97 Å) bonds per nm², for the two new faces together.", "The slab's two sides differ, so its energy and stress are their means, and any pair of numbers is in the order of the terminations.", "The slab is bare and stoichiometric. A learned potential (PET-OMat) chose its cut and starting positions, from which r²SCAN relaxed it, with its middle held. A reconstruction may have been missed, and no other thickness was tried.", "The remaining notes are on the crystal's structure and ground state.", "r²SCAN can give a metal moments that are too large, or that the real one lacks, and can choose the wrong order."], "structure": {"cell": {"a": 5.935}, "sites": [["Co", "8c", 0.25, 0.25, 0.25], ["Nb", "4a", 0, 0, 0], ["Al", "4b", 0.5, 0.5, 0.5]], "relaxed_in": "r²SCAN", "starting_structure": "a calculated one from the Materials Project", "slab": {"atoms": 16, "thickness_A": 11.9, "surface_cell": {"a": 4.2, "b": 4.2, "gamma": 90.0}}}, "values": {"mean_surface_energy_J_per_m2": 3.01, "work_function_eV": [4.25, 4.18], "mean_tensile_surface_stress_averaged_over_directions_N_per_m": 3.2, "outer_atoms_move_out_from_slab_middle_A": [{"Co": -0.13}, {"Nb": -0.02, "Al": 0.03}], "moment_within_spheres_of_topmost_atoms_μB": [{"Co": 1.16}, {"Co": 1.39}], "their_moment_within_spheres_in_the_crystal_μB": [{"Co": 1.2}, {"Co": 1.2}]}, "ground_state": {"method": "r²SCAN", "program": "dft", "energy_above_hull_meV_per_atom": 0, "magnetic_order": "ferromagnetic"}, "notes_on_the_results": {"notes": ["Another cut of this face gives 3.07 J/m²."]}, "run_times": {"this_property": ["The learned potential PET-OMat, first guess at the structure, which DFT may not use (4 atoms): 7 s on 4 vCPUs (Intel Xeon).", "The learned potential PET-OMat, screening and relaxations of candidate slabs, 3 runs (at most 96 atoms): from 21 s (1 face) to 47 s (7 faces) on 16 vCPUs, summing to 92 s.", "r²SCAN relaxation in a fixed cell (20 atoms, 63 k-points, spin-polarised, cell with vacuum, 5 steps): 68 s on 4 vCPUs (AMD EPYC 9R45).", "r²SCAN relaxation in a fixed cell, 4 runs (spin-polarised, cell with vacuum): from 20 s (12 atoms, 81 k-points, 5 steps) to 91 s (24 atoms, 45 k-points, 6 steps) on 16 vCPUs, summing to 3.3 min.", "r²SCAN single point, 5 runs (spin-polarised): from 48 s (4 atoms, 3,211 k-points) to 4.4 min (8 atoms, 1,976 k-points) on 4 vCPUs, summing to 13 min.", "r²SCAN single point, 5 runs (spin-polarised): from 21 s (12 atoms, 169 k-points, cell with vacuum) to 90 s (32 atoms, 100 k-points, cell with vacuum) on 16 vCPUs, summing to 4.0 min.", "Together these used 3.3 vCPU-hours.", "These runs were for 5 cuts of its faces together."]}}